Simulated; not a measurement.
{"formula": "GdCrS3", "space_group": "Pnma", "property": "relaxed structure and formation energy", "method": {"name": "r²SCAN", "program": "dft", "known_error": "On compounds other than oxides and halides in our tests, it missed measured formation enthalpies by 0.06 eV per atom and volumes by 1.6% on average. Its competing phases and elements may have used any of our builds. Put on one zero, their energies agreed within 0.13 meV per atom in nine of ten, but about one magnetic run in fifty ended in another state."}, "notes": ["A learned potential took the relaxation's first steps, and DFT finished it. No distortion of lower symmetry was looked for, except any that an order of spins or orbitals brings, so the crystal may be unstable against one.", "The hull is built from a list of measured and predicted phases of these elements, in the same method. Most of those were relaxed by a learned potential and then loosely by DFT, which in a few left the potential's cell as it was.", "In our tests the cohesive energies of 22 transition metals missed by 0.4 eV per atom on average, and a compound carries its elements' errors in proportion.", "A label such as S1 counts that element's sites, in the structure's order.", "Our list of phases has no other structure of this formula, so none was compared.", "r²SCAN can choose the wrong magnetic order, or give one to a crystal that really has none."], "caution": "Some of these results are doubtful; see the notes after them.", "values": {"formation_energy_eV_per_atom": -1.694, "energy_above_hull_meV_per_atom": 11, "cohesive_energy_eV_per_atom": 4.97, "band_gap_eV": 0.66, "gap_is_direct": true, "least_direct_gap_eV": 0.66, "density_g_per_cm3": 5.5, "volume_Å3_per_atom": 18.44, "magnetic_order": "antiferromagnetic", "kind_of_order_is_decided_in_this_method": false, "net_moment_μB_per_formula_unit": 0.0, "dimensions_of_bonding": 3, "is_polar": false, "nearest_neighbours_Å": {"Cr–S": 2.36, "Gd–S": 2.88}, "neighbours": {"Gd": "9 S at 2.88 to 3.11 Å, 1 Cr at 3.47 Å and 2 Gd at 3.73 Å", "Cr": "6 S at 2.36 to 2.45 Å [CrS₆ octahedron, angles 80 to 101°]", "S1": "1 Cr at 2.37 Å and 4 Gd (2 at 2.91 and 2 at 2.92 Å)", "S2": "2 Cr at 2.45 Å (99° apart) and 3 Gd (2 at 2.88 and 1 at 3.00 Å)", "S3": "3 Cr (1 at 2.36 and 2 at 2.41 Å) and 2 Gd at 2.91 and 3.11 Å"}, "shortest_distances_of_other_pairs_Å": {"Cr–Cr": 3.29}, "lowest_mixture_of_other_formulas": [{"formula": "Gd3CrS6", "space_group": "Pnnm", "share_of_atoms": 0.667, "formation_energy_eV_per_atom": -2.036, "structure_is_by_analogy": true}, {"formula": "Cr2S3", "space_group": "R-3", "share_of_atoms": 0.333, "formation_energy_eV_per_atom": -1.044, "structure_is_from": "the Materials Project"}], "energy_above_that_mixture_meV_per_atom": 11}, "measured": ["Measured on GdCrS3 (monoclinic, P21/c): density 5.29 g/cm³ (X-ray density)."], "structure": {"cell": {"a": 7.646, "b": 3.728, "c": 12.942}, "sites": [["Gd", "4c", 0.0906, 0.25, 0.1715], ["Cr", "4c", 0.3444, 0.25, 0.9495], ["S", "4c", 0.1932, 0.25, 0.7894], ["S", "4c", 0.3403, 0.25, 0.5069], ["S", "4c", 0.4844, 0.25, 0.1122]], "relaxed_in": "r²SCAN", "before_relaxation": {"source": "a guess, made by putting other elements into another crystal's structure, and relaxing or resizing it with learned potentials", "space_group": "Pnma", "cell": {"a": 7.757, "b": 3.73, "c": 12.846}, "sites": [["Gd", "4c", 0.0855, 0.25, 0.1733], ["Cr", "4c", 0.337, 0.25, 0.9496], ["S", "4c", 0.1934, 0.25, 0.7867], ["S", "4c", 0.3421, 0.25, 0.5099], ["S", "4c", 0.4902, 0.25, 0.1088]]}}, "notes_on_the_results": {"notes": ["Through its 9 S, Gd shares faces with 4 Gd and 1 Cr, edges with 2 Gd and 4 Cr, and corners with 4 Gd and 5 Cr. Through its 6 S, Cr shares a face with 1 Gd, edges with 4 Gd and 4 Cr, and corners with 5 Gd.", "The formation energy is relative to ferromagnetic hcp Gd, antiferromagnetic bcc Cr and orthorhombic S₈.", "The relaxed crystal is itself among the listed phases, one built by analogy with a form of SmCrS₃.", "The magnetic order is undecided, since the lowest states are too close to rank with confidence.", "Against the structure on which the magnetic orders were first compared, the lowest one's relaxation strains the crystal by up to 2.8% and shifts atoms by up to 0.11 Å.", "The band gap is direct, at Γ.", "Without a U, the gap in r²SCAN of a compound with moments on an open d shell can be several times too narrow."]}, "run_times": {"relaxation_and_ground_state": ["The learned potential PET-OMat, first guess at the structure, which DFT may not use (20 atoms): 19 s on 4 vCPUs (AMD EPYC).", "r²SCAN single point, 2 runs (20 atoms, spin-polarised): 44 s (56 k-points, light settings) and 52 s (24 k-points) on 4 vCPUs (Intel Xeon).", "r²SCAN single point, 59 runs (spin-polarised): from 10 s (20 atoms, 60 k-points, light settings) to 71 s (20 atoms, 120 k-points) on 16 vCPUs, summing to 23 min.", "r²SCAN relaxation, 3 runs (20 atoms, 60 k-points, spin-polarised, 6 steps): 34 to 76 s each on 16 vCPUs (Intel Xeon), summing to 2.9 min.", "r²SCAN single point with band energies, 2 runs (20 atoms, 112 k-points, spin-polarised): 25 s (bands at 4 k-points) and 97 s (bands at 96 k-points) on 16 vCPUs (Intel Xeon).", "Together these used 7.4 vCPU-hours."]}}